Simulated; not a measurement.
{"formula": "Pd3Pt2Ag", "space_group": "P4/mmm", "property": "surface energy and work function", "of": {"face": "(1 0 1)", "termination": "PdPt, with PdAg at 0.90 Å beneath it as cut"}, "method": {"name": "r²SCAN on a slab", "program": "dft", "known_error": "In our r²SCAN tests on four faces of Fe and Ni, work functions were 0.25 to 1.0 eV too low, and Fe's mean surface energy matched measurement; other magnets' are untested."}, "notes": ["The slab was started in the crystal's magnetic order, and no other was tried at the face.", "The surface stress is rough: in our test on one face of a metal, it went from 0.8 to 1.9 N/m with the mesh and the thickness.", "The moments are sizes, for each element's outermost atoms, however deep those lie. Each is within a sphere whose radius is about 0.4 of its atom's shortest bond, so a change in that bond at the face changes the value by that alone.", "The slab is bare and stoichiometric. A learned potential (PET-OMat) chose its cut and starting positions, from which r²SCAN relaxed it. A reconstruction may have been missed, and no other thickness was tried.", "The values leave out spin–orbit coupling."], "caution": "The crystal's structure or ground state is in some doubt; see the notes after the results.", "structure": {"cell": {"a": 2.774, "c": 11.987}, "sites": [["Pd", "1a", 0, 0, 0], ["Pd", "2g", 0, 0, 0.3276], ["Pt", "2h", 0.5, 0.5, 0.1632], ["Ag", "1d", 0.5, 0.5, 0.5]], "relaxed_in": "r²SCAN", "starting_structure": "a calculated one from the Alexandria database", "slab": {"atoms": 24, "thickness_A": 10.8, "surface_cell": {"a": 2.77, "b": 12.3, "gamma": 90.0}}}, "values": {"surface_energy_J_per_m2": 1.67, "work_function_eV": 4.89, "tensile_surface_stress_averaged_over_directions_N_per_m": 1.8, "outer_atoms_move_out_from_slab_middle_A": {"Pd": -0.13, "Pt": -0.24}, "moment_within_spheres_of_topmost_atoms_μB": {"Pd": 0.06}, "their_moment_within_spheres_in_the_crystal_μB": {"Pd": 0.15}}, "ground_state": {"method": "r²SCAN", "program": "dft", "energy_above_hull_meV_per_atom": 20, "magnetic_order": "ferromagnetic", "kind_of_order_is_decided_in_this_method": false}, "notes_on_the_results": {"notes": ["The cut breaks 23.4 Pd–Pt (2.77 to 2.78 Å), 11.7 Pd–Ag (2.85 Å), 8.8 Pd–Pd (2.77 Å), 5.9 Pt–Pt (2.77 Å) and 2.9 Ag–Ag (2.77 Å) bonds per nm², for the two new faces together.", "Another cut of this face gives 1.67 J/m².", "The remaining notes are on the crystal's structure and ground state.", "The magnetic order is undecided, since the lowest states are too close to rank with confidence. DFT often gives a metal weak moments that the real one lacks, so this one's may not be real.", "Spin–orbit coupling takes the ground state's largest spin moment from 0.42 to 0.13 μB."]}, "run_times": {"this_property": ["The learned potential PET-OMat, first guess at the structure, which DFT may not use (6 atoms): 9 s on 4 vCPUs (AMD EPYC).", "The learned potential PET-OMat, screening and relaxations of candidate slabs, 3 runs (at most 96 atoms): from 32 s (1 face) to 2.4 min (14 faces) on 16 vCPUs (AMD EPYC), summing to 3.7 min.", "r²SCAN relaxation in a fixed cell, 11 runs (spin-polarised, cell with vacuum): from 13 s (6 atoms, 169 k-points, 3 steps) to 8.7 min (48 atoms, 26 k-points, 5 steps) on 16 vCPUs, summing to 27 min.", "r²SCAN single point, 2 runs (6 atoms, 400 k-points, spin-polarised, cell with vacuum): 70 s to 1.7 min each on 4 vCPUs (Intel Xeon).", "r²SCAN single point, 10 runs: from 16 s (12 atoms, 1,440 k-points) to 6.0 min (48 atoms, 60 k-points, spin-polarised, cell with vacuum) on 16 vCPUs, summing to 20 min.", "Together these used 14 vCPU-hours.", "These runs were for 6 cuts of its faces together."]}}